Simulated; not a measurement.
{"formula": "CrPd2Au6", "space_group": "C2/m", "property": "band gap", "method": {"name": "HSE06, without phonons or spin–orbit coupling", "program": "dft", "known_error": "In our tests HSE06 closed several narrow gaps, of up to 0.3 eV, and an optical one of 0.75 eV. A zero can also be false where the real crystal has a lower symmetry."}, "notes": ["The remaining notes are on the crystal's structure and ground state.", "A non-collinear magnetic order, of which none was calculated, may be lower.", "r²SCAN can give a metal moments that are too large, or that the real one lacks, and can choose the wrong order."], "values": {"band_gap_eV": 0.0}, "structure": {"cell": {"a": 9.018, "b": 4.068, "c": 8.579, "beta": 108.02}, "sites": [["Cr", "2a", 0, 0, 0], ["Pd", "4i", 0.3368, 0, 0.7815], ["Au", "4i", 0.002, 0, 0.674], ["Au", "4i", 0.332, 0, 0.1071], ["Au", "4i", 0.3328, 0, 0.4448]], "relaxed_in": "r²SCAN", "starting_structure": "a calculated one from the Alexandria database"}, "ground_state": {"method": "r²SCAN", "program": "dft", "energy_above_hull_meV_per_atom": 0, "band_gap_eV": 0.0, "band_gap_with_spin_orbit_eV": 0.0, "magnetic_order": "antiferromagnetic"}, "run_times": {"this_property": ["HSE06 single point with band energies (18 atoms, 48 k-points, bands at 11 k-points, spin-polarised): 1.9 min on 32 vCPUs (Intel Xeon).", "HSE06 single point (18 atoms, 48 k-points, spin-polarised): 56 s on 16 vCPUs (AMD EPYC).", "Together these used 76 vCPU-minutes."]}}